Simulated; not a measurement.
{"material": "amorphous SiO₂/largely crystalline HfO₂ with an oxide layer of 50% La and 50% U", "family": "dipole layers between amorphous silica and largely crystalline hafnia", "design": {"dopant": "U", "codopant": "La", "share": 50}, "added_cations_1e14_per_cm2": {"La": 3.63, "U": 3.63}, "method": "Learned potentials made this structure. NEP89 quenched the two films, and PET-MAD relaxed them, and then, with every mass set to 25 u, melted the middle of the stack at 5000 K, held it at 3200 K for 4.5 ps, cooled it to 1400 K in 9 ps and then to 100 K, and relaxed it. r²SCAN at 500 eV (PAW, Γ point, dipole correction) then relaxed it for up to 12 steps, towards 0.12 eV/Å. Atoms tagged 0 stayed where the potentials put them, and those tagged 2 moved as one body. The undoped stacks' and crystalline oxides' values were calculated beforehand in the DFT code, with the same PAW files. A threshold shift is the vacuum step of a blank, which is the same stack with a layer of HfO₂, less this stack's.", "check_against_measurements": "This method missed its check: for six elements, differences between mean shifts were 0.32 V off, where 0.25 was allowed and predicting no change gives 0.44. That supports a large change's direction, and not its size. The other quantities are unchecked. No measured shift was compared for U.", "limits": "There is no silicon channel, gate metal or fixed charge, and the layer was put at the interface by hand. The potentials have no explicit long-range electrostatics. PET-MAD's energies favour large dipoles more than r²SCAN's do, so it probably exaggerates differences between layers. The slab's free faces can set its gap. The melt's height is fixed by an assumed volume for each oxide, which the added thickness mostly repeats.", "note": "This is one small glass. Its step scatters from glass to glass by 0.6 to 1.2 V, depending on the layer, so only the mean of many is a prediction. A state's shares are as the DFT code divides it among the atoms, and another division would give other shares.", "zero_of_the_shifts": "The blank only adds HfO₂ to HfO₂, which should shift nothing, yet its vacuum step lies 0.26 ± 0.05 V from that of the stack with no layer, for an unknown cause. So the zero of these shifts is unsure by about that much, and those from the blank were mostly more negative than the measured ones.", "threshold_shift_of_all_cells_V": {"mean": -0.339, "standard_error": 0.064, "cells": 125, "mean_from_the_stack_with_no_layer": -0.081}, "r2SCAN": {"vacuum_step_hafnia_less_silica_eV": -1.23, "slab_gap_eV": 1.477, "highest_filled_state_shares": {"O": 0.87, "Si": 0.0, "Hf": 0.02, "U": 0.1, "La": 0.01}, "lowest_empty_state_shares": {"O": 0.1, "Si": 0.0, "Hf": 0.0, "U": 0.89, "La": 0.0}, "threshold_shift_V": -0.232, "largest_force_left_eV_per_angstrom": 0.1, "dopants": {"La": {"effective_coordination_number": 6.16, "oxygen_bond_angstrom": 2.468, "share_of_its_oxygens_on_Si": 0.17, "share_of_its_oxygens_on_Hf": 0.65}, "U": {"effective_coordination_number": 3.61, "oxygen_bond_angstrom": 1.962, "share_of_its_oxygens_on_Si": 0.35, "share_of_its_oxygens_on_Hf": 0.24}}, "Si_O_Si_bridges": 41, "oxygens_on_one_Si": 14, "O_O_bonds": 0}, "structure_from_the_learned_potentials": {"cell_angstrom": [10.5, 10.5, 30.0], "elements": "O Si O O O O O O O O O O O Si Si Si O O Si Si O O O O Si Si O Si Si O Si O Si O O O O Si O Si Si O O O Si O O O O O Si O O O O O O O Si O Si O Si O O Si Si Si Si O O O Hf O O Hf Hf O O O O O O O O O O O O Hf O O O Hf O Hf O O O O O O Hf O Hf O O Hf Hf Hf O O Hf O O O Hf Hf O O O O Hf O Hf Hf O Hf O Hf O Hf O O Hf Hf O O O Hf O O O Hf O O O O O O O U O O U U O La La La O O O O O La O U O O", "tags": "01100111000100001100110111110001100100111000001010010110000111100011001111121122222111212221111211212221112211212222112211212122112221122211121211111111111111111111111111", "positions_angstrom": [[9.02, 7.674, 6.109], [6.266, 10.496, 11.751], [3.691, 7.881, 10.456], [6.569, 7.898, 8.718], [5.704, 0.952, 7.76], [3.081, 5.17, 14.127], [5.453, 7.166, 12.593], [2.725, 1.413, 10.072], [7.184, 9.766, 6.171], [5.627, 4.313, 5.542], [6.888, 3.154, 7.427], [0.391, 1.561, 14.21], [9.786, 10.264, 6.068], [10.114, 6.482, 6.447], [3.222, 9.884, 6.389], [6.782, 3.162, 5.799], [6.529, 9.865, 13.216], [8.581, 7.824, 10.512], [4.653, 4.762, 6.808], [9.652, 3.538, 6.083], [5.697, 6.095, 10.423], [0.063, 4.014, 15.354], [3.261, 10.345, 7.941], [5.835, 2.788, 9.787], [4.512, 6.795, 11.322], [2.198, 7.912, 9.767], [5.003, 2.904, 14.404], [10.107, 4.441, 11.746], [9.175, 4.836, 8.705], [6.327, 1.685, 5.308], [5.993, 0.391, 6.236], [4.652, 0.033, 11.408], [1.614, 0.507, 14.013], [0.166, 2.249, 5.942], [3.303, 5.57, 6.384], [9.586, 3.321, 12.788], [5.41, 5.811, 7.774], [2.508, 6.942, 6.801], [2.359, 0.75, 12.589], [5.823, 2.823, 11.418], [7.764, 8.776, 9.469], [2.224, 7.022, 8.393], [3.272, 8.268, 6.308], [9.987, 6.098, 8.039], [8.67, 9.215, 6.599], [1.891, 0.118, 5.767], [7.04, 9.884, 10.434], [4.352, 3.371, 7.645], [4.256, 2.57, 11.825], [10.084, 5.055, 5.636], [0.534, 0.724, 6.471], [6.714, 1.562, 11.919], [1.067, 7.062, 6.089], [10.157, 9.658, 11.889], [6.464, 4.155, 12.041], [8.748, 9.251, 8.221], [8.274, 3.358, 5.227], [9.363, 3.619, 7.666], [5.638, 2.512, 8.233], [0.991, 7.241, 10.636], [3.484, 1.171, 11.519], [3.425, 5.664, 11.639], [9.932, 2.858, 14.34], [4.597, 10.316, 5.668], [0.81, 0.624, 8.1], [6.348, 6.304, 8.974], [2.636, 1.812, 16.456], [2.289, 5.581, 12.791], [2.168, 0.381, 8.99], [7.698, 5.417, 8.969], [6.347, 3.652, 16.489], [9.79, 4.307, 10.15], [1.916, 4.616, 20.643], [9.252, 5.796, 12.186], [2.936, 3.411, 16.181], [1.935, 0.714, 24.34], [10.418, 7.363, 18.84], [0.333, 0.202, 19.669], [3.684, 7.113, 24.772], [3.684, 9.92, 24.713], [7.182, 9.922, 24.72], [7.185, 1.863, 24.771], [3.684, 4.67, 24.718], [8.31, 9.917, 15.483], [8.319, 1.307, 20.36], [2.172, 3.625, 18.886], [8.924, 4.717, 22.764], [8.175, 7.746, 13.383], [8.933, 7.438, 22.956], [8.933, 0.716, 24.343], [5.432, 9.965, 22.759], [0.158, 3.539, 21.146], [7.202, 3.872, 21.035], [5.228, 9.901, 20.582], [0.482, 5.893, 20.197], [1.934, 5.965, 24.345], [3.264, 0.523, 20.263], [3.698, 8.687, 21.152], [8.923, 9.966, 22.758], [5.954, 6.3, 19.434], [7.182, 4.673, 24.726], [5.433, 4.717, 22.763], [5.435, 0.715, 24.344], [10.17, 6.986, 14.991], [5.293, 4.846, 20.594], [3.504, 5.831, 20.279], [3.684, 1.861, 24.77], [0.185, 3.301, 23.244], [7.176, 7.793, 18.893], [1.826, 9.618, 20.547], [1.932, 4.712, 22.762], [1.171, 4.602, 12.119], [3.686, 8.55, 23.242], [1.935, 2.186, 22.953], [5.434, 7.438, 22.959], [1.931, 9.961, 22.757], [1.233, 4.274, 17.088], [9.106, 4.738, 20.513], [0.182, 9.92, 24.71], [0.185, 7.113, 24.77], [10.279, 5.709, 17.618], [8.623, 6.586, 19.757], [0.185, 8.55, 23.24], [1.112, 1.915, 17.032], [7.184, 3.306, 23.247], [9.082, 10.056, 20.63], [7.186, 7.114, 24.773], [3.685, 3.302, 23.244], [0.082, 8.653, 21.18], [7.222, 2.4, 19.165], [0.186, 1.861, 24.769], [8.933, 5.967, 24.348], [5.436, 2.188, 22.958], [7.491, 7.312, 16.947], [7.11, 5.933, 12.594], [5.435, 5.966, 24.348], [8.934, 2.19, 22.956], [0.183, 4.671, 24.716], [8.908, 8.996, 18.876], [3.838, 2.192, 19.337], [3.689, 3.386, 21.13], [1.934, 7.435, 22.955], [2.198, 5.968, 16.887], [7.184, 8.555, 23.244], [8.538, 2.547, 15.076], [1.812, 8.157, 19.186], [7.147, 8.998, 20.953], [1.042, 9.523, 14.288], [5.446, 8.9, 18.865], [6.886, 5.601, 14.469], [5.739, 9.345, 15.832], [4.803, 4.497, 15.321], [5.356, 3.572, 19.063], [8.624, 3.855, 18.773], [10.11, 7.871, 12.062], [1.322, 7.638, 15.471], [1.8, 9.474, 9.756], [9.875, 0.23, 17.276], [6.632, 1.387, 15.547], [8.312, 4.983, 16.456], [3.787, 1.383, 17.5], [0.282, 8.529, 17.113], [7.712, 1.287, 17.598], [2.735, 0.871, 15.148], [2.92, 8.328, 16.012], [3.785, 7.181, 18.324], [5.627, 1.214, 19.843], [7.058, 8.481, 14.893], [4.854, 6.037, 16.334], [1.546, 6.998, 13.153]]}, "structure_after_r2SCAN": {"cell_angstrom": [10.5, 10.5, 30.0], "elements": "O Si O O O O O O O O O O O Si Si Si O O Si Si O O O O Si Si O Si Si O Si O Si O O O O Si O Si Si O O O Si O O O O O Si O O O O O O O Si O Si O Si O O Si Si Si Si O O O Hf O O Hf Hf O O O O O O O O O O O O Hf O O O Hf O Hf O O O O O O Hf O Hf O O Hf Hf Hf O O Hf O O O Hf Hf O O O O Hf O Hf Hf O Hf O Hf O Hf O O Hf Hf O O O Hf O O O Hf O O O O O O O U O O U U O La La La O O O O O La O U O O", "tags": "01100111000100001100110111110001100100111000001010010110000111100011001111121122222111212221111211212221112211212222112211212122112221122211121211111111111111111111111111", "positions_angstrom": [[9.02, 7.674, 6.109], [6.164, 10.461, 11.667], [3.596, 7.826, 10.508], [6.569, 7.898, 8.718], [5.704, 0.952, 7.76], [2.914, 5.204, 14.064], [5.331, 7.084, 12.628], [2.684, 1.501, 9.986], [7.184, 9.766, 6.171], [5.627, 4.313, 5.542], [6.888, 3.154, 7.427], [0.202, 1.396, 13.919], [9.786, 10.264, 6.068], [10.114, 6.482, 6.447], [3.222, 9.884, 6.389], [6.782, 3.162, 5.799], [6.295, 9.774, 13.118], [8.498, 7.79, 10.534], [4.653, 4.762, 6.808], [9.652, 3.538, 6.083], [5.694, 6.123, 10.438], [-0.158, 3.846, 15.143], [3.261, 10.345, 7.941], [5.829, 2.744, 9.787], [4.435, 6.731, 11.324], [2.136, 7.915, 9.76], [4.807, 2.83, 14.234], [10.032, 4.408, 11.698], [9.175, 4.836, 8.705], [6.327, 1.685, 5.308], [5.993, 0.391, 6.236], [4.581, 0.038, 11.228], [1.415, 0.336, 13.745], [0.166, 2.249, 5.942], [3.303, 5.57, 6.384], [9.422, 3.251, 12.634], [5.41, 5.811, 7.774], [2.508, 6.942, 6.801], [2.252, 0.636, 12.387], [5.754, 2.775, 11.407], [7.757, 8.774, 9.462], [2.224, 7.022, 8.393], [3.272, 8.268, 6.308], [9.987, 6.098, 8.039], [8.67, 9.215, 6.599], [1.891, 0.118, 5.767], [7.026, 9.897, 10.399], [4.352, 3.371, 7.645], [4.178, 2.545, 11.774], [10.084, 5.055, 5.636], [0.534, 0.724, 6.471], [6.614, 1.51, 11.956], [1.067, 7.062, 6.089], [10.038, 9.645, 11.624], [6.411, 4.108, 11.982], [8.748, 9.251, 8.221], [8.274, 3.358, 5.227], [9.363, 3.619, 7.666], [5.638, 2.512, 8.233], [0.844, 7.31, 10.55], [3.415, 1.162, 11.414], [3.393, 5.53, 11.552], [9.741, 2.679, 14.145], [4.597, 10.316, 5.668], [0.81, 0.624, 8.1], [6.348, 6.304, 8.974], [2.393, 1.654, 16.193], [2.212, 5.519, 12.664], [2.168, 0.381, 8.99], [7.698, 5.417, 8.969], [6.144, 3.52, 16.3], [9.779, 4.27, 10.109], [1.594, 4.46, 20.362], [9.208, 5.775, 12.126], [2.708, 3.25, 15.894], [1.609, 0.538, 24.037], [10.128, 7.246, 18.595], [0.022, 0.078, 19.418], [3.358, 6.937, 24.469], [3.358, 9.744, 24.41], [6.857, 9.746, 24.417], [6.86, 1.687, 24.468], [3.359, 4.494, 24.415], [8.034, 9.735, 15.298], [7.984, 1.156, 20.075], [1.872, 3.453, 18.616], [8.599, 4.541, 22.461], [8.033, 7.687, 13.308], [8.608, 7.262, 22.654], [8.608, 0.54, 24.04], [5.107, 9.789, 22.456], [-0.156, 3.37, 20.842], [6.886, 3.712, 20.728], [4.914, 9.771, 20.301], [0.168, 5.751, 19.948], [1.609, 5.788, 24.042], [2.965, 0.369, 19.99], [3.394, 8.521, 20.828], [8.598, 9.789, 22.456], [5.658, 6.192, 19.211], [6.856, 4.496, 24.423], [5.108, 4.54, 22.46], [5.11, 0.539, 24.041], [10.108, 6.753, 14.67], [4.983, 4.696, 20.309], [3.188, 5.658, 20.003], [3.358, 1.685, 24.467], [-0.141, 3.125, 22.942], [6.89, 7.677, 18.662], [1.514, 9.484, 20.276], [1.606, 4.536, 22.459], [1.095, 4.507, 12.074], [3.36, 8.374, 22.939], [1.609, 2.01, 22.65], [5.109, 7.262, 22.656], [1.606, 9.785, 22.454], [1.032, 4.127, 16.837], [8.806, 4.581, 20.238], [-0.144, 9.744, 24.407], [-0.14, 6.937, 24.467], [10.089, 5.574, 17.366], [8.326, 6.412, 19.429], [-0.141, 8.374, 22.938], [0.866, 1.763, 16.748], [6.859, 3.13, 22.944], [8.77, 9.924, 20.357], [6.86, 6.938, 24.47], [3.359, 3.125, 22.941], [-0.236, 8.486, 20.869], [6.899, 2.261, 18.884], [-0.14, 1.685, 24.466], [8.607, 5.791, 24.045], [5.111, 2.012, 22.656], [7.265, 7.222, 16.689], [7.057, 5.894, 12.464], [5.11, 5.79, 24.045], [8.609, 2.013, 22.653], [-0.142, 4.495, 24.413], [8.625, 8.862, 18.602], [3.535, 2.045, 19.076], [3.368, 3.222, 20.842], [1.609, 7.259, 22.652], [2.023, 5.823, 16.667], [6.858, 8.379, 22.942], [8.378, 2.286, 14.883], [1.5, 8.04, 18.906], [6.846, 8.827, 20.657], [0.814, 9.325, 13.903], [5.183, 8.804, 18.578], [6.744, 5.521, 14.329], [5.462, 9.235, 15.656], [4.636, 4.408, 15.184], [5.03, 3.446, 18.767], [8.354, 3.685, 18.496], [10.048, 7.913, 12.077], [1.185, 7.463, 15.297], [1.827, 9.497, 9.782], [9.577, 0.121, 17.035], [6.384, 1.226, 15.267], [8.139, 4.851, 16.267], [3.533, 1.231, 17.243], [-0.005, 8.378, 16.808], [7.395, 1.122, 17.34], [2.489, 0.649, 14.93], [2.699, 8.268, 15.906], [3.522, 7.106, 18.152], [5.315, 1.096, 19.6], [6.759, 8.306, 14.75], [4.712, 5.946, 16.209], [1.505, 6.968, 12.936]]}, "run_times": ["melt and quench of 2 cells with the learned potential PET-MAD, 64 runs (170 atoms): 2,102 to 7,234 s each on 4 vCPUs (AMD EPYC, Intel Xeon).", "r²SCAN relaxation, 128 runs (170 atoms): 391 to 4,549 s each on 16 vCPUs (AMD EPYC, Intel Xeon).", "HSE06 single point, 4 runs (170 atoms): 601 to 2,364 s each on 16 vCPUs (AMD EPYC, Intel Xeon)."]}